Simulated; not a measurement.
{"material": "amorphous Zr₀.₇Sc₀.₃O₁.₁₃N₀.₄₈ on GaN", "family": "amorphous insulators on GaN and silicon carbide", "design": {"channel": "GaN", "host": "Zr", "guest": "Sc", "share": 0.3, "nitrogen": 0.3}, "what": "one periodic stack of amorphous Zr₀.₇Sc₀.₃O₁.₁₃N₀.₄₈ and GaN(0001), with two interfaces", "formula": "Ga120Sc13Zr30H18N143O54", "method": "Quenched from the melt with the learned potential PET-MAD, and partly relaxed in r²SCAN with the channel's inner planes held. The barriers use this stack's line-up, HSE06 edges for the channel, and dielectric-dependent PBE0 edges for the vibrating glass. The channel is two mirrored halves, whose backs are capped with hydrogen and face each other across a gap.", "check_against_measurements": {"summary": "Barriers for holes were compared with 18 photoemission values from three groups, mostly of simple oxides on GaN. A change of insulator within one group's values was 0.63 eV off, against 1.03 eV for predicting no change, but among the metal oxides alone it was hardly better than predicting no change. Barriers for electrons failed the same check (1.6 eV off, no better than no change), and oxynitrides, the interface's own dipole and the other properties are unchecked.", "properties": {"barrier for holes": {"bar": "missed, with an error in a change of 0.63 eV, where 0.5 was allowed and predicting no change gives 1.03", "least_change_taken_as_resolved": "0.65 eV"}}, "failed": {"barrier for electrons": "an error in a change of 1.63 eV, against a bar of 0.50 and 1.60 for predicting no change"}}, "caveats": ["The hybrid's gaps of these glasses can miss those of real films by about 2 eV either way. Silica's is 9.9 eV against a measured 8.9 (Afanas'ev and Stesmans, 2000), and MgO's barriers on GaN are 2.3 eV for holes and 0.1 for electrons, against a measured 1.2 and 2.8 (Supardan and colleagues, 2019)."], "caution": "Some of these results are doubtful; see the notes after them.", "against_photoemission": "This very pair wasn't compared. In the check's ZrO₂ on GaN, the insulator's conduction edge over the channel's valence edge is 0.32 eV below one group's measured value, and the barrier for holes is 0.75 eV above one group's measured value. Nitrogen moves the valence edge, and this design may miss by another amount.", "quench_ps": 13.8, "barriers_ev": {"electrons": 1.369, "holes": -0.608}, "r2scan_gap_at_one_k_point_ev": 1.036, "largest_force_left_ev_angstrom": 0.043, "structure_from_learned_potential": {"lattice_angstrom": [[9.567, 5.524, 0.0], [-9.567, 5.524, 0.0], [0.0, 0.0, 45.265]], "sites_fractional": [["Ga", 0.0076, 0.4989, 0.6201], ["Ga", 0.1731, 0.8339, 0.6189], ["Ga", 0.0065, 0.9996, 0.6178], ["Ga", 0.173, 0.3348, 0.6194], ["Ga", 0.3365, 0.6679, 0.6208], ["Ga", 0.3419, 0.1664, 0.6198], ["Ga", 0.5048, 0.4972, 0.6195], ["Ga", 0.6728, 0.8348, 0.6185], ["Ga", 0.5072, 0.9998, 0.6196], ["Ga", 0.6742, 0.3341, 0.6197], ["Ga", 0.84, 0.6655, 0.6198], ["Ga", 0.8403, 0.1659, 0.6196], ["N", 0.1702, 0.6662, 0.6059], ["N", 0.3402, 0.9999, 0.6054], ["N", 0.1746, 0.166, 0.6052], ["N", 0.3401, 0.5022, 0.6059], ["N", 0.5048, 0.8336, 0.6055], ["N", 0.5071, 0.3332, 0.6057], ["N", 0.6724, 0.6656, 0.6062], ["N", 0.8395, 0.0005, 0.6052], ["N", 0.6733, 0.1675, 0.6062], ["N", 0.8397, 0.4987, 0.6059], ["N", 0.005, 0.8321, 0.6052], ["N", 0.0038, 0.3325, 0.6053], ["Ga", 0.167, 0.6663, 0.5625], ["Ga", 0.3342, 0.0002, 0.5623], ["Ga", 0.168, 0.1669, 0.5623], ["Ga", 0.3342, 0.5005, 0.5627], ["Ga", 0.5001, 0.8332, 0.5624], ["Ga", 0.5008, 0.3333, 0.5623], ["Ga", 0.6674, 0.6663, 0.5626], ["Ga", 0.834, 0.0003, 0.562], ["Ga", 0.6675, 0.1668, 0.5626], ["Ga", 0.8343, 0.4997, 0.5626], ["Ga", 0.0005, 0.8329, 0.5621], ["Ga", 0.0004, 0.3333, 0.5624], ["N", 0.0, 0.5, 0.5483], ["N", 0.1667, 0.8333, 0.5483], ["N", 0.0, 0.0, 0.5483], ["N", 0.1667, 0.3333, 0.5483], ["N", 0.3333, 0.6667, 0.5483], ["N", 0.3333, 0.1667, 0.5483], ["N", 0.5, 0.5, 0.5483], ["N", 0.6667, 0.8333, 0.5483], ["N", 0.5, 0.0, 0.5483], ["N", 0.6667, 0.3333, 0.5483], ["N", 0.8333, 0.6667, 0.5483], ["N", 0.8333, 0.1667, 0.5483], ["Ga", 0.0, 0.5, 0.5051], ["Ga", 0.1667, 0.8333, 0.5051], ["Ga", 0.0, 0.0, 0.5051], ["Ga", 0.1667, 0.3333, 0.5051], ["Ga", 0.3333, 0.6667, 0.5051], ["Ga", 0.3333, 0.1667, 0.5051], ["Ga", 0.5, 0.5, 0.5051], ["Ga", 0.6667, 0.8333, 0.5051], ["Ga", 0.5, 0.0, 0.5051], ["Ga", 0.6667, 0.3333, 0.5051], ["Ga", 0.8333, 0.6667, 0.5051], ["Ga", 0.8333, 0.1667, 0.5051], ["N", 0.1667, 0.6667, 0.491], ["N", 0.3333, 1.0, 0.491], ["N", 0.1667, 0.1667, 0.491], ["N", 0.3333, 0.5, 0.491], ["N", 0.5, 0.8333, 0.491], ["N", 0.5, 0.3333, 0.491], ["N", 0.6667, 0.6667, 0.491], ["N", 0.8333, 1.0, 0.491], ["N", 0.6667, 0.1667, 0.491], ["N", 0.8333, 0.5, 0.491], ["N", 0.0, 0.8333, 0.491], ["N", 1.0, 0.3333, 0.491], ["Ga", 0.1667, 0.6667, 0.4477], ["Ga", 0.3333, 1.0, 0.4477], ["Ga", 0.1667, 0.1667, 0.4477], ["Ga", 0.3333, 0.5, 0.4477], ["Ga", 0.5, 0.8333, 0.4477], ["Ga", 0.5, 0.3333, 0.4477], ["Ga", 0.6667, 0.6667, 0.4477], ["Ga", 0.8333, 1.0, 0.4477], ["Ga", 0.6667, 0.1667, 0.4477], ["Ga", 0.8333, 0.5, 0.4477], ["Ga", 0.0, 0.8333, 0.4477], ["Ga", 1.0, 0.3333, 0.4477], ["N", 0.0, 0.5, 0.4336], ["N", 0.1667, 0.8333, 0.4336], ["N", 0.0, 0.0, 0.4336], ["N", 0.1667, 0.3333, 0.4336], ["N", 0.3333, 0.6667, 0.4336], ["N", 0.3333, 0.1667, 0.4336], ["N", 0.5, 0.5, 0.4336], ["N", 0.6667, 0.8333, 0.4336], ["N", 0.5, 0.0, 0.4336], ["N", 0.6667, 0.3333, 0.4336], ["N", 0.8333, 0.6667, 0.4336], ["N", 0.8333, 0.1667, 0.4336], ["Ga", 0.0, 0.5, 0.3903], ["Ga", 0.1667, 0.8333, 0.3903], ["Ga", 0.0, 0.0, 0.3903], ["Ga", 0.1667, 0.3333, 0.3903], ["Ga", 0.3333, 0.6667, 0.3903], ["Ga", 0.3333, 0.1667, 0.3903], ["Ga", 0.5, 0.5, 0.3903], ["Ga", 0.6667, 0.8333, 0.3903], ["Ga", 0.5, 0.0, 0.3903], ["Ga", 0.6667, 0.3333, 0.3903], ["Ga", 0.8333, 0.6667, 0.3903], ["Ga", 0.8333, 0.1667, 0.3903], ["N", 0.1667, 0.6667, 0.3762], ["N", 0.3333, 1.0, 0.3762], ["N", 0.1667, 0.1667, 0.3762], ["N", 0.3333, 0.5, 0.3762], ["N", 0.5, 0.8333, 0.3762], ["N", 0.5, 0.3333, 0.3762], ["N", 0.6667, 0.6667, 0.3762], ["N", 0.8333, 1.0, 0.3762], ["N", 0.6667, 0.1667, 0.3762], ["N", 0.8333, 0.5, 0.3762], ["N", 0.0, 0.8333, 0.3762], ["N", 1.0, 0.3333, 0.3762], ["H", 0.3333, 1.0, 0.3537], ["H", 0.1667, 0.1667, 0.3537], ["H", 0.3333, 0.5, 0.3537], ["H", 0.5, 0.8333, 0.3537], ["H", 0.6667, 0.6667, 0.3537], ["H", 0.6667, 0.1667, 0.3537], ["H", 0.8333, 0.5, 0.3537], ["H", 0.0, 0.8333, 0.3537], ["H", 1.0, 0.3333, 0.3537], ["Ga", 0.9967, 0.5028, 0.9996], ["Ga", 0.1645, 0.8344, 0.9998], ["Ga", 0.9984, 0.0048, 0.0015], ["Ga", 0.1594, 0.3338, 0.9996], ["Ga", 0.3311, 0.673, 0.9991], ["Ga", 0.3266, 0.1654, 0.9993], ["Ga", 0.4969, 0.5002, 0.0075], ["Ga", 0.6579, 0.8318, 0.003], ["Ga", 0.4976, 0.0072, 0.9954], ["Ga", 0.6714, 0.3445, 0.9968], ["Ga", 0.8322, 0.6723, 0.9997], ["Ga", 0.828, 0.1669, 0.0087], ["N", 0.1635, 0.6668, 0.0143], ["N", 0.3326, 0.003, 0.0133], ["N", 0.1649, 0.1716, 0.0146], ["N", 0.3287, 0.5019, 0.0129], ["N", 0.4953, 0.8404, 0.0142], ["N", 0.497, 0.3319, 0.013], ["N", 0.6637, 0.6668, 0.0155], ["N", 0.8281, 0.999, 0.0156], ["N", 0.6626, 0.1723, 0.0133], ["N", 0.8336, 0.507, 0.0141], ["N", 0.9987, 0.8378, 0.0141], ["N", 0.9959, 0.3353, 0.0149], ["Ga", 0.1662, 0.667, 0.0572], ["Ga", 0.3335, 0.9999, 0.0566], ["Ga", 0.1671, 0.1673, 0.0576], ["Ga", 0.3312, 0.5007, 0.0579], ["Ga", 0.4984, 0.8349, 0.0572], ["Ga", 0.4998, 0.331, 0.0576], ["Ga", 0.6683, 0.6676, 0.0588], ["Ga", 0.8333, 0.9987, 0.059], ["Ga", 0.663, 0.1667, 0.0576], ["Ga", 0.8336, 0.5008, 0.057], ["Ga", 0.0005, 0.8335, 0.0573], ["Ga", 0.0013, 0.3356, 0.0585], ["N", 0.0, 0.5, 0.0715], ["N", 0.1667, 0.8333, 0.0715], ["N", 0.0, 0.0, 0.0715], ["N", 0.1667, 0.3333, 0.0715], ["N", 0.3333, 0.6667, 0.0715], ["N", 0.3333, 0.1667, 0.0715], ["N", 0.5, 0.5, 0.0715], ["N", 0.6667, 0.8333, 0.0715], ["N", 0.5, 0.0, 0.0715], ["N", 0.6667, 0.3333, 0.0715], ["N", 0.8333, 0.6667, 0.0715], ["N", 0.8333, 0.1667, 0.0715], ["Ga", 0.0, 0.5, 0.1148], ["Ga", 0.1667, 0.8333, 0.1148], ["Ga", 0.0, 0.0, 0.1148], ["Ga", 0.1667, 0.3333, 0.1148], ["Ga", 0.3333, 0.6667, 0.1148], ["Ga", 0.3333, 0.1667, 0.1148], ["Ga", 0.5, 0.5, 0.1148], ["Ga", 0.6667, 0.8333, 0.1148], ["Ga", 0.5, 0.0, 0.1148], ["Ga", 0.6667, 0.3333, 0.1148], ["Ga", 0.8333, 0.6667, 0.1148], ["Ga", 0.8333, 0.1667, 0.1148], ["N", 0.1667, 0.6667, 0.1289], ["N", 0.3333, 1.0, 0.1289], ["N", 0.1667, 0.1667, 0.1289], ["N", 0.3333, 0.5, 0.1289], ["N", 0.5, 0.8333, 0.1289], ["N", 0.5, 0.3333, 0.1289], ["N", 0.6667, 0.6667, 0.1289], ["N", 0.8333, 1.0, 0.1289], ["N", 0.6667, 0.1667, 0.1289], ["N", 0.8333, 0.5, 0.1289], ["N", 0.0, 0.8333, 0.1289], ["N", 1.0, 0.3333, 0.1289], ["Ga", 0.1667, 0.6667, 0.1721], ["Ga", 0.3333, 1.0, 0.1721], ["Ga", 0.1667, 0.1667, 0.1721], ["Ga", 0.3333, 0.5, 0.1721], ["Ga", 0.5, 0.8333, 0.1721], ["Ga", 0.5, 0.3333, 0.1721], ["Ga", 0.6667, 0.6667, 0.1721], ["Ga", 0.8333, 1.0, 0.1721], ["Ga", 0.6667, 0.1667, 0.1721], ["Ga", 0.8333, 0.5, 0.1721], ["Ga", 0.0, 0.8333, 0.1721], ["Ga", 1.0, 0.3333, 0.1721], ["N", 0.0, 0.5, 0.1863], ["N", 0.1667, 0.8333, 0.1863], ["N", 0.0, 0.0, 0.1863], ["N", 0.1667, 0.3333, 0.1863], ["N", 0.3333, 0.6667, 0.1863], ["N", 0.3333, 0.1667, 0.1863], ["N", 0.5, 0.5, 0.1863], ["N", 0.6667, 0.8333, 0.1863], ["N", 0.5, 0.0, 0.1863], ["N", 0.6667, 0.3333, 0.1863], ["N", 0.8333, 0.6667, 0.1863], ["N", 0.8333, 0.1667, 0.1863], ["Ga", 0.0, 0.5, 0.2295], ["Ga", 0.1667, 0.8333, 0.2295], ["Ga", 0.0, 0.0, 0.2295], ["Ga", 0.1667, 0.3333, 0.2295], ["Ga", 0.3333, 0.6667, 0.2295], ["Ga", 0.3333, 0.1667, 0.2295], ["Ga", 0.5, 0.5, 0.2295], ["Ga", 0.6667, 0.8333, 0.2295], ["Ga", 0.5, 0.0, 0.2295], ["Ga", 0.6667, 0.3333, 0.2295], ["Ga", 0.8333, 0.6667, 0.2295], ["Ga", 0.8333, 0.1667, 0.2295], ["N", 0.1667, 0.6667, 0.2436], ["N", 0.3333, 1.0, 0.2436], ["N", 0.1667, 0.1667, 0.2436], ["N", 0.3333, 0.5, 0.2436], ["N", 0.5, 0.8333, 0.2436], ["N", 0.5, 0.3333, 0.2436], ["N", 0.6667, 0.6667, 0.2436], ["N", 0.8333, 1.0, 0.2436], ["N", 0.6667, 0.1667, 0.2436], ["N", 0.8333, 0.5, 0.2436], ["N", 0.0, 0.8333, 0.2436], ["N", 1.0, 0.3333, 0.2436], ["H", 0.3333, 1.0, 0.2662], ["H", 0.1667, 0.1667, 0.2662], ["H", 0.3333, 0.5, 0.2662], ["H", 0.5, 0.8333, 0.2662], ["H", 0.6667, 0.6667, 0.2662], ["H", 0.6667, 0.1667, 0.2662], ["H", 0.8333, 0.5, 0.2662], ["H", 0.0, 0.8333, 0.2662], ["H", 1.0, 0.3333, 0.2662], ["Zr", 0.8664, 0.2489, 0.8156], ["Sc", 0.1477, 0.6552, 0.933], ["O", 0.1942, 0.8827, 0.8607], ["N", 0.5184, 0.1649, 0.7141], ["N", 0.344, 0.6774, 0.6623], ["O", 0.5573, 0.9557, 0.7692], ["Zr", 0.254, 0.9963, 0.8229], ["O", 0.6465, 0.8169, 0.9628], ["N", 0.3303, 0.4415, 0.8303], ["O", 0.8197, 0.6989, 0.9597], ["O", 0.1481, 0.442, 0.7163], ["N", 0.6994, 0.9243, 0.9126], ["Zr", 0.4673, 0.3386, 0.8747], ["Zr", 0.7957, 0.5585, 0.9257], ["Zr", 0.5024, 0.8447, 0.9347], ["N", 0.1012, 0.9904, 0.9089], ["O", 0.2307, 0.619, 0.7582], ["O", 0.9789, 0.0245, 0.9614], ["Sc", 0.0672, 0.1149, 0.8705], ["Sc", 0.685, 0.1537, 0.6896], ["O", 0.315, 0.8402, 0.9118], ["Zr", 0.1171, 0.0528, 0.7517], ["N", 0.2521, 0.9871, 0.7721], ["Zr", 0.7725, 0.0858, 0.8786], ["O", 0.9363, 0.995, 0.7689], ["O", 0.1475, 0.4861, 0.9091], ["Zr", 0.241, 0.6534, 0.6994], ["Zr", 0.745, 0.3524, 0.7528], ["Sc", 0.5118, 0.6666, 0.6762], ["N", 0.8428, 0.3328, 0.7112], ["Zr", 0.3107, 0.424, 0.7385], ["O", 0.5203, 0.4972, 0.6617], ["Sc", 0.4642, 0.7431, 0.7554], ["O", 0.7153, 0.017, 0.7139], ["O", 0.4352, 0.704, 0.8982], ["O", 0.0492, 0.6734, 0.7085], ["O", 0.9188, 0.7451, 0.8351], ["O", 0.119, 0.7079, 0.7997], ["O", 0.4403, 0.7118, 0.7995], ["Zr", 0.9012, 0.6208, 0.8013], ["O", 0.8509, 0.8189, 0.7074], ["N", 0.9596, 0.772, 0.7636], ["N", 0.1093, 0.0704, 0.826], ["N", 0.1885, 0.2623, 0.7657], ["Sc", 0.0056, 0.3114, 0.685], ["O", 0.6717, 0.8004, 0.7549], ["N", 0.6576, 0.7534, 0.8296], ["O", 0.3376, 0.6892, 0.9588], ["N", 0.8657, 0.9564, 0.8646], ["O", 0.5656, 0.2245, 0.7774], ["Zr", 0.1785, 0.1692, 0.6805], ["Sc", 0.2339, 0.6086, 0.8092], ["O", 0.126, 0.3153, 0.9594], ["Zr", 0.5315, 0.5609, 0.8103], ["O", 0.8732, 0.659, 0.66], ["N", 0.7887, 0.0322, 0.8065], ["Sc", 0.0343, 0.41, 0.7554], ["Zr", 0.5816, 0.9088, 0.8184], ["Zr", 0.8243, 0.8729, 0.9359], ["O", 0.9872, 0.1737, 0.9079], ["O", 0.2625, 0.292, 0.8918], ["Zr", 0.8783, 0.9122, 0.8215], ["Zr", 0.1363, 0.7584, 0.7549], ["O", 0.0118, 0.4843, 0.6621], ["Zr", 0.1666, 0.2798, 0.8118], ["O", 0.5009, 0.5371, 0.8802], ["Zr", 0.5182, 0.3318, 0.6872], ["N", 0.1587, 0.313, 0.6599], ["Sc", 0.6051, 0.2713, 0.8222], ["Sc", 0.9969, 0.7962, 0.8803], ["O", 0.2883, 0.1468, 0.9586], ["Zr", 0.7791, 0.0309, 0.7586], ["Zr", 0.1463, 0.1765, 0.9326], ["O", 0.8364, 0.1506, 0.6614], ["O", 0.1655, 0.8279, 0.9593], ["Zr", 0.3555, 0.9911, 0.6858], ["N", 0.3333, 0.8559, 0.7232], ["O", 0.5175, 0.016, 0.661], ["O", 0.7085, 0.4962, 0.7187], ["O", 0.586, 0.4352, 0.8358], ["N", 0.5051, 0.0266, 0.953], ["N", 0.6891, 0.3781, 0.9565], ["N", 0.3631, 0.1729, 0.6624], ["Zr", 0.4444, 0.0419, 0.7531], ["O", 0.4032, 0.1751, 0.8407], ["O", 0.0087, 0.987, 0.6597], ["Zr", 0.296, 0.5102, 0.8781], ["O", 0.4182, 0.6359, 0.7154], ["O", 0.3479, 0.3105, 0.7106], ["O", 0.3967, 0.9223, 0.8234], ["O", 0.9416, 0.5256, 0.7588], ["O", 0.078, 0.4067, 0.7994], ["O", 0.0171, 0.1389, 0.7096], ["Zr", 0.3523, 0.8267, 0.8669], ["Zr", 0.7691, 0.6936, 0.7446], ["N", 0.9842, 0.6433, 0.9074], ["N", 0.5753, 0.9126, 0.8634], ["O", 0.8089, 0.408, 0.8069], ["O", 0.1883, 0.8515, 0.6603], ["O", 0.0027, 0.4936, 0.9591], ["N", 0.8387, 0.2383, 0.7663], ["O", 0.1693, 0.9957, 0.7104], ["O", 0.7065, 0.5672, 0.7827], ["O", 0.7841, 0.7232, 0.9028], ["O", 0.6456, 0.4002, 0.8983], ["Sc", 0.8343, 0.9746, 0.6864], ["O", 0.6869, 0.3434, 0.6624], ["Zr", 0.2739, 0.9871, 0.9288], ["Zr", 0.6099, 0.2226, 0.9273], ["Zr", 0.8691, 0.5045, 0.6887], ["N", 0.245, 0.6323, 0.8533], ["O", 0.0093, 0.2439, 0.8462], ["O", 0.4633, 0.5382, 0.7655], ["Zr", 0.6381, 0.7615, 0.8764], ["Sc", 0.9866, 0.341, 0.9297], ["N", 0.7043, 0.1804, 0.8441], ["Sc", 0.0144, 0.8265, 0.6844], ["O", 0.4242, 0.1552, 0.904], ["O", 0.678, 0.834, 0.6597], ["O", 0.785, 0.232, 0.9112]]}, "structure_after_r2scan": {"lattice_angstrom": [[9.567, 5.524, 0.0], [-9.567, 5.524, 0.0], [0.0, 0.0, 45.265]], "sites_fractional": [["Ga", 0.0072, 0.4991, 0.6208], ["Ga", 0.1727, 0.8328, 0.6194], ["Ga", 0.0059, 0.9988, 0.6181], ["Ga", 0.1724, 0.3335, 0.6196], ["Ga", 0.3362, 0.6671, 0.621], ["Ga", 0.3408, 0.1654, 0.6205], ["Ga", 0.5045, 0.4972, 0.6197], ["Ga", 0.6717, 0.8332, 0.619], ["Ga", 0.5062, 0.9991, 0.6202], ["Ga", 0.6734, 0.3334, 0.6202], ["Ga", 0.8394, 0.6645, 0.62], ["Ga", 0.8383, 0.1648, 0.6197], ["N", 0.1697, 0.6655, 0.6059], ["N", 0.3395, 0.9989, 0.6056], ["N", 0.1737, 0.1647, 0.6052], ["N", 0.3398, 0.5014, 0.6057], ["N", 0.5048, 0.8336, 0.6056], ["N", 0.5067, 0.3326, 0.6059], ["N", 0.6725, 0.6652, 0.606], ["N", 0.8387, 0.9995, 0.6054], ["N", 0.6719, 0.1668, 0.6062], ["N", 0.8393, 0.4978, 0.6061], ["N", 0.005, 0.8314, 0.6054], ["N", 0.0028, 0.3323, 0.6055], ["Ga", 0.1669, 0.6662, 0.5628], ["Ga", 0.3342, 0.0001, 0.5627], ["Ga", 0.168, 0.1668, 0.5625], ["Ga", 0.3342, 0.5005, 0.5628], ["Ga", 0.5001, 0.8333, 0.5627], ["Ga", 0.5007, 0.3332, 0.5627], ["Ga", 0.6674, 0.6663, 0.5628], ["Ga", 0.834, 0.0002, 0.5623], ["Ga", 0.6672, 0.1667, 0.5629], ["Ga", 0.8343, 0.4996, 0.5629], ["Ga", 0.0007, 0.8329, 0.5624], ["Ga", 0.0003, 0.3335, 0.5627], ["N", 0.0, 0.5, 0.5483], ["N", 0.1667, 0.8333, 0.5483], ["N", 0.0, 0.0, 0.5483], ["N", 0.1667, 0.3333, 0.5483], ["N", 0.3333, 0.6667, 0.5483], ["N", 0.3333, 0.1667, 0.5483], ["N", 0.5, 0.5, 0.5483], ["N", 0.6667, 0.8333, 0.5483], ["N", 0.5, 0.0, 0.5483], ["N", 0.6667, 0.3333, 0.5483], ["N", 0.8333, 0.6667, 0.5483], ["N", 0.8333, 0.1667, 0.5483], ["Ga", 0.0, 0.5, 0.5051], ["Ga", 0.1667, 0.8333, 0.5051], ["Ga", 0.0, 0.0, 0.5051], ["Ga", 0.1667, 0.3333, 0.5051], ["Ga", 0.3333, 0.6667, 0.5051], ["Ga", 0.3333, 0.1667, 0.5051], ["Ga", 0.5, 0.5, 0.5051], ["Ga", 0.6667, 0.8333, 0.5051], ["Ga", 0.5, 0.0, 0.5051], ["Ga", 0.6667, 0.3333, 0.5051], ["Ga", 0.8333, 0.6667, 0.5051], ["Ga", 0.8333, 0.1667, 0.5051], ["N", 0.1667, 0.6667, 0.491], ["N", 0.3333, 1.0, 0.491], ["N", 0.1667, 0.1667, 0.491], ["N", 0.3333, 0.5, 0.491], ["N", 0.5, 0.8333, 0.491], ["N", 0.5, 0.3333, 0.491], ["N", 0.6667, 0.6667, 0.491], ["N", 0.8333, 1.0, 0.491], ["N", 0.6667, 0.1667, 0.491], ["N", 0.8333, 0.5, 0.491], ["N", 0.0, 0.8333, 0.491], ["N", 1.0, 0.3333, 0.491], ["Ga", 0.1667, 0.6667, 0.4477], ["Ga", 0.3333, 1.0, 0.4477], ["Ga", 0.1667, 0.1667, 0.4477], ["Ga", 0.3333, 0.5, 0.4477], ["Ga", 0.5, 0.8333, 0.4477], ["Ga", 0.5, 0.3333, 0.4477], ["Ga", 0.6667, 0.6667, 0.4477], ["Ga", 0.8333, 1.0, 0.4477], ["Ga", 0.6667, 0.1667, 0.4477], ["Ga", 0.8333, 0.5, 0.4477], ["Ga", 0.0, 0.8333, 0.4477], ["Ga", 1.0, 0.3333, 0.4477], ["N", 0.0, 0.5, 0.4336], ["N", 0.1667, 0.8333, 0.4336], ["N", 0.0, 0.0, 0.4336], ["N", 0.1667, 0.3333, 0.4336], ["N", 0.3333, 0.6667, 0.4336], ["N", 0.3333, 0.1667, 0.4336], ["N", 0.5, 0.5, 0.4336], ["N", 0.6667, 0.8333, 0.4336], ["N", 0.5, 0.0, 0.4336], ["N", 0.6667, 0.3333, 0.4336], ["N", 0.8333, 0.6667, 0.4336], ["N", 0.8333, 0.1667, 0.4336], ["Ga", 0.0, 0.5, 0.3903], ["Ga", 0.1667, 0.8333, 0.3903], ["Ga", 0.0, 0.0, 0.3903], ["Ga", 0.1667, 0.3333, 0.3903], ["Ga", 0.3333, 0.6667, 0.3903], ["Ga", 0.3333, 0.1667, 0.3903], ["Ga", 0.5, 0.5, 0.3903], ["Ga", 0.6667, 0.8333, 0.3903], ["Ga", 0.5, 0.0, 0.3903], ["Ga", 0.6667, 0.3333, 0.3903], ["Ga", 0.8333, 0.6667, 0.3903], ["Ga", 0.8333, 0.1667, 0.3903], ["N", 0.1667, 0.6667, 0.3762], ["N", 0.3333, 1.0, 0.3762], ["N", 0.1667, 0.1667, 0.3762], ["N", 0.3333, 0.5, 0.3762], ["N", 0.5, 0.8333, 0.3762], ["N", 0.5, 0.3333, 0.3762], ["N", 0.6667, 0.6667, 0.3762], ["N", 0.8333, 1.0, 0.3762], ["N", 0.6667, 0.1667, 0.3762], ["N", 0.8333, 0.5, 0.3762], ["N", 0.0, 0.8333, 0.3762], ["N", 1.0, 0.3333, 0.3762], ["H", 0.3333, 1.0, 0.3537], ["H", 0.1667, 0.1667, 0.3537], ["H", 0.3333, 0.5, 0.3537], ["H", 0.5, 0.8333, 0.3537], ["H", 0.6667, 0.6667, 0.3537], ["H", 0.6667, 0.1667, 0.3537], ["H", 0.8333, 0.5, 0.3537], ["H", 0.0, 0.8333, 0.3537], ["H", 1.0, 0.3333, 0.3537], ["Ga", 0.9948, 0.5011, 0.9992], ["Ga", 0.1625, 0.8324, 0.9995], ["Ga", 0.9953, 0.003, 0.0007], ["Ga", 0.1571, 0.3316, 0.9989], ["Ga", 0.329, 0.6709, 0.9987], ["Ga", 0.3227, 0.1623, 0.9987], ["Ga", 0.4961, 0.499, 0.0064], ["Ga", 0.6562, 0.8303, 0.0019], ["Ga", 0.4953, 0.0053, 0.995], ["Ga", 0.6687, 0.3424, 0.9964], ["Ga", 0.8304, 0.6714, 0.9987], ["Ga", 0.8271, 0.1651, 0.0077], ["N", 0.1617, 0.6652, 0.0143], ["N", 0.3302, 0.0012, 0.0133], ["N", 0.162, 0.1695, 0.0145], ["N", 0.3273, 0.4998, 0.0129], ["N", 0.4935, 0.8384, 0.0141], ["N", 0.4938, 0.3296, 0.013], ["N", 0.6624, 0.6658, 0.0153], ["N", 0.8256, 0.9972, 0.0156], ["N", 0.6618, 0.1709, 0.0131], ["N", 0.8317, 0.5061, 0.0138], ["N", 0.9969, 0.8367, 0.0138], ["N", 0.9947, 0.3342, 0.0149], ["Ga", 0.166, 0.6668, 0.0569], ["Ga", 0.3332, 0.9997, 0.0563], ["Ga", 0.1667, 0.1671, 0.0571], ["Ga", 0.3311, 0.5004, 0.0573], ["Ga", 0.4984, 0.8348, 0.0567], ["Ga", 0.4992, 0.3308, 0.0571], ["Ga", 0.6681, 0.6675, 0.0583], ["Ga", 0.8329, 0.9985, 0.0586], ["Ga", 0.663, 0.1666, 0.057], ["Ga", 0.8334, 0.501, 0.0565], ["Ga", 0.0001, 0.8334, 0.0568], ["Ga", 0.0009, 0.3353, 0.0581], ["N", 0.0, 0.5, 0.0715], ["N", 0.1667, 0.8333, 0.0715], ["N", 0.0, 0.0, 0.0715], ["N", 0.1667, 0.3333, 0.0715], ["N", 0.3333, 0.6667, 0.0715], ["N", 0.3333, 0.1667, 0.0715], ["N", 0.5, 0.5, 0.0715], ["N", 0.6667, 0.8333, 0.0715], ["N", 0.5, 0.0, 0.0715], ["N", 0.6667, 0.3333, 0.0715], ["N", 0.8333, 0.6667, 0.0715], ["N", 0.8333, 0.1667, 0.0715], ["Ga", 0.0, 0.5, 0.1148], ["Ga", 0.1667, 0.8333, 0.1148], ["Ga", 0.0, 0.0, 0.1148], ["Ga", 0.1667, 0.3333, 0.1148], ["Ga", 0.3333, 0.6667, 0.1148], ["Ga", 0.3333, 0.1667, 0.1148], ["Ga", 0.5, 0.5, 0.1148], ["Ga", 0.6667, 0.8333, 0.1148], ["Ga", 0.5, 0.0, 0.1148], ["Ga", 0.6667, 0.3333, 0.1148], ["Ga", 0.8333, 0.6667, 0.1148], ["Ga", 0.8333, 0.1667, 0.1148], ["N", 0.1667, 0.6667, 0.1289], ["N", 0.3333, 1.0, 0.1289], ["N", 0.1667, 0.1667, 0.1289], ["N", 0.3333, 0.5, 0.1289], ["N", 0.5, 0.8333, 0.1289], ["N", 0.5, 0.3333, 0.1289], ["N", 0.6667, 0.6667, 0.1289], ["N", 0.8333, 1.0, 0.1289], ["N", 0.6667, 0.1667, 0.1289], ["N", 0.8333, 0.5, 0.1289], ["N", 0.0, 0.8333, 0.1289], ["N", 1.0, 0.3333, 0.1289], ["Ga", 0.1667, 0.6667, 0.1721], ["Ga", 0.3333, 1.0, 0.1721], ["Ga", 0.1667, 0.1667, 0.1721], ["Ga", 0.3333, 0.5, 0.1721], ["Ga", 0.5, 0.8333, 0.1721], ["Ga", 0.5, 0.3333, 0.1721], ["Ga", 0.6667, 0.6667, 0.1721], ["Ga", 0.8333, 1.0, 0.1721], ["Ga", 0.6667, 0.1667, 0.1721], ["Ga", 0.8333, 0.5, 0.1721], ["Ga", 0.0, 0.8333, 0.1721], ["Ga", 1.0, 0.3333, 0.1721], ["N", 0.0, 0.5, 0.1863], ["N", 0.1667, 0.8333, 0.1863], ["N", 0.0, 0.0, 0.1863], ["N", 0.1667, 0.3333, 0.1863], ["N", 0.3333, 0.6667, 0.1863], ["N", 0.3333, 0.1667, 0.1863], ["N", 0.5, 0.5, 0.1863], ["N", 0.6667, 0.8333, 0.1863], ["N", 0.5, 0.0, 0.1863], ["N", 0.6667, 0.3333, 0.1863], ["N", 0.8333, 0.6667, 0.1863], ["N", 0.8333, 0.1667, 0.1863], ["Ga", 0.0, 0.5, 0.2295], ["Ga", 0.1667, 0.8333, 0.2295], ["Ga", 0.0, 0.0, 0.2295], ["Ga", 0.1667, 0.3333, 0.2295], ["Ga", 0.3333, 0.6667, 0.2295], ["Ga", 0.3333, 0.1667, 0.2295], ["Ga", 0.5, 0.5, 0.2295], ["Ga", 0.6667, 0.8333, 0.2295], ["Ga", 0.5, 0.0, 0.2295], ["Ga", 0.6667, 0.3333, 0.2295], ["Ga", 0.8333, 0.6667, 0.2295], ["Ga", 0.8333, 0.1667, 0.2295], ["N", 0.1667, 0.6667, 0.2436], ["N", 0.3333, 1.0, 0.2436], ["N", 0.1667, 0.1667, 0.2436], ["N", 0.3333, 0.5, 0.2436], ["N", 0.5, 0.8333, 0.2436], ["N", 0.5, 0.3333, 0.2436], ["N", 0.6667, 0.6667, 0.2436], ["N", 0.8333, 1.0, 0.2436], ["N", 0.6667, 0.1667, 0.2436], ["N", 0.8333, 0.5, 0.2436], ["N", 0.0, 0.8333, 0.2436], ["N", 1.0, 0.3333, 0.2436], ["H", 0.3333, 1.0, 0.2662], ["H", 0.1667, 0.1667, 0.2662], ["H", 0.3333, 0.5, 0.2662], ["H", 0.5, 0.8333, 0.2662], ["H", 0.6667, 0.6667, 0.2662], ["H", 0.6667, 0.1667, 0.2662], ["H", 0.8333, 0.5, 0.2662], ["H", 0.0, 0.8333, 0.2662], ["H", 1.0, 0.3333, 0.2662], ["Zr", 0.8504, 0.2414, 0.8153], ["Sc", 0.1393, 0.6471, 0.9322], ["O", 0.1816, 0.8749, 0.8617], ["N", 0.5146, 0.1654, 0.7148], ["N", 0.3419, 0.674, 0.6622], ["O", 0.5401, 0.9439, 0.7697], ["Zr", 0.242, 0.9875, 0.8236], ["O", 0.643, 0.8151, 0.9622], ["N", 0.3103, 0.428, 0.8296], ["O", 0.8166, 0.6981, 0.9591], ["O", 0.1385, 0.4357, 0.7163], ["N", 0.6894, 0.9179, 0.9121], ["Zr", 0.4545, 0.3306, 0.8746], ["Zr", 0.7855, 0.5538, 0.9252], ["Zr", 0.4955, 0.8384, 0.9343], ["N", 0.0813, 0.9793, 0.9099], ["O", 0.2127, 0.6119, 0.7576], ["O", 0.9678, 0.0247, 0.9617], ["Sc", 0.0544, 0.1066, 0.8695], ["Sc", 0.6819, 0.1535, 0.6903], ["O", 0.3067, 0.8348, 0.912], ["Zr", 0.1002, 0.0283, 0.7532], ["N", 0.2387, 0.9665, 0.773], ["Zr", 0.7624, 0.0805, 0.8774], ["O", 0.9253, 0.0066, 0.7695], ["O", 0.136, 0.4787, 0.9089], ["Zr", 0.232, 0.6483, 0.6986], ["Zr", 0.7175, 0.3519, 0.7546], ["Sc", 0.5077, 0.6632, 0.6774], ["N", 0.8451, 0.3336, 0.7114], ["Zr", 0.2925, 0.4093, 0.7397], ["O", 0.519, 0.4974, 0.6612], ["Sc", 0.4477, 0.7329, 0.755], ["O", 0.7076, 0.0114, 0.7136], ["O", 0.4222, 0.6964, 0.8982], ["O", 0.0406, 0.6716, 0.7093], ["O", 0.9025, 0.7362, 0.8354], ["O", 0.099, 0.6885, 0.8004], ["O", 0.4199, 0.6979, 0.7991], ["Zr", 0.8858, 0.6128, 0.8016], ["O", 0.85, 0.8192, 0.708], ["N", 0.9493, 0.7785, 0.7662], ["N", 0.094, 0.0579, 0.8259], ["N", 0.1966, 0.2388, 0.7661], ["Sc", 0.0015, 0.3099, 0.684], ["O", 0.6592, 0.7925, 0.7549], ["N", 0.6417, 0.7427, 0.8287], ["O", 0.3318, 0.6822, 0.9588], ["N", 0.8541, 0.945, 0.8643], ["O", 0.5429, 0.2155, 0.7787], ["Zr", 0.1752, 0.1687, 0.6816], ["Sc", 0.214, 0.5881, 0.8085], ["O", 0.1202, 0.3114, 0.9592], ["Zr", 0.5125, 0.5483, 0.81], ["O", 0.8717, 0.6577, 0.6599], ["N", 0.7688, 0.024, 0.8073], ["Sc", 0.0038, 0.4027, 0.7517], ["Zr", 0.5632, 0.8931, 0.8179], ["Zr", 0.8232, 0.8747, 0.9338], ["O", 0.9754, 0.1655, 0.9082], ["O", 0.2501, 0.2837, 0.8916], ["Zr", 0.8634, 0.9047, 0.8203], ["Zr", 0.1239, 0.7472, 0.7557], ["O", 0.0129, 0.4887, 0.6626], ["Zr", 0.1506, 0.264, 0.8099], ["O", 0.4872, 0.5293, 0.8793], ["Zr", 0.5141, 0.3318, 0.6874], ["N", 0.1569, 0.3103, 0.6597], ["Sc", 0.5908, 0.2639, 0.8228], ["Sc", 0.9814, 0.7886, 0.8795], ["O", 0.2774, 0.1387, 0.9585], ["Zr", 0.7609, 0.0261, 0.7586], ["Zr", 0.138, 0.1722, 0.9317], ["O", 0.8302, 0.1483, 0.6612], ["O", 0.1593, 0.8212, 0.9594], ["Zr", 0.3525, 0.9899, 0.6863], ["N", 0.3257, 0.8504, 0.7231], ["O", 0.5139, 0.0152, 0.6613], ["O", 0.6965, 0.4913, 0.7176], ["O", 0.5724, 0.4287, 0.8355], ["N", 0.4999, 0.0226, 0.9531], ["N", 0.6764, 0.3731, 0.9563], ["N", 0.3568, 0.1688, 0.6628], ["Zr", 0.432, 0.034, 0.7534], ["O", 0.3899, 0.1681, 0.8415], ["O", 0.0068, 0.9855, 0.6597], ["Zr", 0.2839, 0.5027, 0.8776], ["O", 0.4055, 0.6277, 0.7154], ["O", 0.347, 0.3182, 0.7095], ["O", 0.3852, 0.9166, 0.8244], ["O", 0.921, 0.5243, 0.7583], ["O", 0.0617, 0.3862, 0.7954], ["O", 0.01, 0.1412, 0.7082], ["Zr", 0.3404, 0.8185, 0.867], ["Zr", 0.7608, 0.6915, 0.7447], ["N", 0.9749, 0.6388, 0.9073], ["N", 0.5649, 0.9055, 0.8633], ["O", 0.7921, 0.3997, 0.8064], ["O", 0.1869, 0.8468, 0.6607], ["O", 0.9958, 0.4874, 0.9591], ["N", 0.8097, 0.2311, 0.7658], ["O", 0.1631, 0.9916, 0.711], ["O", 0.6919, 0.5466, 0.7795], ["O", 0.7717, 0.7149, 0.9023], ["O", 0.6334, 0.3937, 0.8984], ["Sc", 0.831, 0.9736, 0.6864], ["O", 0.6846, 0.3414, 0.6626], ["Zr", 0.2581, 0.9776, 0.9281], ["Zr", 0.5983, 0.2157, 0.9271], ["Zr", 0.8622, 0.5017, 0.6896], ["N", 0.2356, 0.6246, 0.8525], ["O", 0.9914, 0.2318, 0.8457], ["O", 0.4464, 0.5303, 0.7656], ["Zr", 0.6266, 0.7532, 0.8755], ["Sc", 0.9751, 0.3325, 0.9292], ["N", 0.6979, 0.1843, 0.8458], ["Sc", 0.0113, 0.8243, 0.6843], ["O", 0.41, 0.1478, 0.9046], ["O", 0.6749, 0.8295, 0.6598], ["O", 0.7738, 0.2244, 0.9116]]}, "definitions": "The barrier for holes is the channel's valence edge less the insulator's, and that for electrons is the insulator's conduction edge less the channel's. By our own rule, the glass's valence edge passes over one filled level for every 20 anions, which in oxides usually puts it 0.2 to 0.7 eV under the highest, and with nitrogen can put it further. Its conduction edge passes over up to as many empty levels that are spread over fewer than ten atoms.", "notes_on_the_results": {"known_limit": "Against 12 measured cases on GaN and SiC, ten of this method's conduction edges were within about 0.8 eV, as often high as low. MgO's was about 3 eV too low, and that of an oxide of Al and Ti 1.5 eV too high. So a change in the barrier for electrons between insulators was no better than predicting none. "}, "run_times": ["r²SCAN and HSE06 on the channel's crystal (4 atoms): 11 s on 16 vCPUs (Intel Xeon).", "melt, quench and vibrations of the glass with PET-MAD, 6 runs (104 atoms): 1,438 to 1,556 s each on 4 vCPUs (AMD EPYC).", "r²SCAN relaxation of the glass in the DFT code, 6 runs (104 atoms): 113 to 595 s each on 16 vCPUs (AMD EPYC, Intel Xeon).", "levels of the glass in the DFT code, once with HSE06 and twice with dielectric-dependent PBE0, 6 runs (104 atoms): 227 to 418 s each on 16 vCPUs (AMD EPYC, Intel Xeon).", "melt and quench of the insulator on the channel with PET-MAD, 10 runs (288 atoms): 774 to 1,894 s each on 16 vCPUs (AMD EPYC).", "r²SCAN relaxation of the stack in the DFT code, 10 runs (378 atoms): 366 to 869 s each on 16 vCPUs (AMD EPYC, Intel Xeon)."]}